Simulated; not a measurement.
{"capacitor": "A film of polar (Pca2₁) ZrO₂ (001), 8 cation planes thick, at the polar bulk's lattice, between Ta(110) electrodes", "model": "It's a periodic stack at 0 K, which starts as one domain with abrupt, coherent interfaces, though the search may move their outermost anions. One slab of the electrode joins the film's top to the next image's bottom, which shorts the capacitor. The cell's area is 80.0 Å², each plane has 6 of the film's cations, and the electrodes are strained onto it. Unless a change is named, the film starts stoichiometric, with each face ending in half of a plane of O, one for each outermost cation. Polarisation is counted from the cubic fluorite's, with every O kept between its two planes of cations.", "method": "Plane-wave PAW DFT in VASP 6.6.1 at 520 eV, with 2 irreducible k-points, Gaussian smearing of 0.15 eV and no spin. For each face the learned potential PET-MAD proposed structures, from a basin-hopping search of the registry and the outermost atoms' places, at one orientation of the electrode. Where it found several low ones, they were ranked by three DFT steps each, in a film of 6 cation planes whose middle was held as in the bulk. The whole stack's atoms and its third cell vector were then relaxed in r²SCAN+rVV10, with PET-MAD proposing the steps. Every other method is a single point on that structure. A barrier is the distance from the Fermi level to the film's band edge, extrapolated to its outermost cations along the straight line of the electrostatic potential at its middle's atoms, whose slope is the field. In a polar (001) fluorite that line is fitted with a tail from each face, which falls to 31% a plane, so its field is the one that the middle would have without the faces' distortions. r²SCAN+rVV10's edges are those of a crystal that repeats the film's middle, on a Γ-centred mesh and without spin–orbit coupling. Each other method's edges are those, moved by its difference from r²SCAN+rVV10 in the bulk. r²SCAN+rVV10, PBEsol, LDA and RPBE, whose gaps are too small, are each self-consistent in the whole stack, as is TASK, whose gap is wider. The values with HSE06's edges keep r²SCAN+rVV10's potential and Fermi level in the stack. The polarisation is the Berry phase of the crystal that repeats the middle, and the displacement field adds the electrons' response to the film's field, by PBEsol's optical permittivity. A layer's offset is null where it lacks a fifth or more of the bulk's anions. A contact is a pair within 1.2 times the sum of its covalent radii, and isn't a bond where anions lie between two metals.", "known_errors": "These ideal interfaces miss our marks against measured ones, which are rough, oxidised and full of defects. Our 52 barriers with HSE06's edges are a mean of 0.6 eV (28%) off, counting three that we couldn't calculate as wholly wrong, and their changes between electrodes 0.47 eV (94%), with 71% of signs right. In GaN the Fermi level always came out too near the valence band, by up to 1.2 eV. In our own tests, HSE06 in the whole stack differed from its edges alone by a mean of 0.15 eV, and by up to 0.7 (25%). An electrode twice as thick moved two stacks' barriers by up to 0.07 eV (3%), and Quantum ESPRESSO matched VASP's PBEsol barriers to a mean of 0.01 eV (under 1%). The barriers' changes on switching also miss our mark. Eight are a mean of 0.7 eV (130%) from measured ones, which is worse than guessing no change. SrRuO₃'s screening length on BaTiO₃ is 2.1 and 3.4 times two measured ones. An electrode twice as thick moved two stacks' changes by 0.05 eV (14 and 10%). Faces of nearly the same energy can have very different barriers, and the search can miss a lower one. Between HfO₂, Hf₀.₅Zr₀.₅O₂ and ZrO₂ on one electrode, beyond the usual shift between those films, 30% of the barriers differed by over 0.25 eV (14% of their mean), and the worst by 2.5 eV, which can reverse the change on switching. So such a difference may come from the face that was found, and not from the film or electrode.", "numerical_checks": "The relaxation took 6 DFT points, and left a largest force of 0.017 eV/Å. With the faces' tails fitted, r²SCAN+rVV10's voltage across the film, as the top's barrier less the bottom's, is 0.47 V, where a plain line gives 0.21. A single point with spin ended with no moment over 0.05 µB. A finer k-mesh moves PBEsol's barriers by up to 0.016 eV (0.4% of its gap), and the voltage across the film from 0.422 to 0.417 V (by 1%).", "the_film's_bulk": {"lattice": "stress-free", "atoms_in_its_cell": 12, "that_cell's_r²SCAN+rVV10_edges_A": [5.269, 5.059, 5.081], "angles_deg": [90.0, 90.0, 90.0], "gaps_eV": {"r²SCAN+rVV10": 4.39, "PBEsol": 3.83, "LDA": 3.79, "RPBE": 3.93, "TASK": 5.1, "HSE06": 5.53}, "the_polar_phase's_r²SCAN+rVV10_polarisation_across_the_film_uC_per_cm2": 54.3, "its_PBEsol_optical_permittivity": 5.43}, "the_electrodes": {"crystal": "bcc Ta", "face": "Ta(110)", "r²SCAN+rVV10_bulk_a_b_c_A": [3.295, 3.295, 3.295], "principal_strains_to_fit_the_film_percent": [-1.8, -3.6], "atomic_planes": 5, "atoms_in_its_first_plane": {"Ta": 11}}, "on_switching": {"about": "The downward state is the upward one inverted. Each polarity has its own lowest interfaces, so these include any change in their bonding or registry, which a real electrode may not follow. The effective screening length is ε₀ times the barrier's change over the displacement field's, and is negative where that bonding outweighs the imperfect screening.", "either_electrode": {"electron_barrier_with_the_polarisation_pointing_away_less_towards_it_eV": {"r²SCAN+rVV10": -0.47, "PBEsol": -0.42, "LDA": -0.42, "RPBE": -0.45, "TASK": -0.53, "the_methods_agree_in_sign": "yes", "PBEsol_on_a_finer_k-mesh": -0.42}, "r²SCAN+rVV10_effective_screening_length_A": -0.035}}, "polarised_upwards": {"outcome": "It stays polar, with 107% of the bulk's polarisation across its middle.", "between_the_outermost_cation_planes_A": 17.62, "barriers_at_the_bottom_and_top_eV": {"HSE06's edges on r²SCAN+rVV10's line-up": {"for_electrons": [1.36, 1.84], "for_holes": [4.21, 3.74]}, "r²SCAN+rVV10": {"for_electrons": [0.95, 1.43], "for_holes": [3.48, 3.01]}, "PBEsol": {"for_electrons": [0.78, 1.21], "for_holes": [3.09, 2.67]}, "LDA": {"for_electrons": [0.75, 1.16], "for_holes": [3.09, 2.67]}, "RPBE": {"for_electrons": [0.81, 1.26], "for_holes": [3.16, 2.71]}, "TASK": {"for_electrons": [1.17, 1.7], "for_holes": [3.97, 3.44]}, "PBEsol_on_a_finer_k-mesh": {"for_electrons": [0.8, 1.22], "for_holes": [3.07, 2.66]}}, "upward_field_in_the_film_MV_per_cm": {"r²SCAN+rVV10": 2.7, "PBEsol": 2.4, "LDA": 2.4, "RPBE": 2.6, "TASK": 3.0}, "r²SCAN+rVV10_in_the_middle": {"upward_polarisation_of_its_structure_at_no_field_uC_per_cm2": 58.0, "upward_displacement_field_uC_per_cm2": 59.3, "strain_across_the_film_percent": -0.3}, "r²SCAN+rVV10_cation_planes_from_the_bottom": {"height_A": [0.0, 2.5, 5.05, 7.58, 10.12, 12.65, 15.18, 17.62], "cations'_offset_above_their_layer's_anions_A": [null, 0.29, 0.3, 0.31, 0.31, 0.32, 0.33, null], "that_offset_in_the_bulk_A": [0.29, 0.29, 0.29, 0.29, 0.29, 0.29, 0.29, 0.29], "states_at_the_Fermi_level_per_eV_and_cation": [0.16, 0.011, 0.0009, 9e-05, 9e-05, 0.001, 0.011, 0.2], "cations'_mean_Bader_charge_e": [2.38, 2.67, 2.68, 2.68, 2.68, 2.68, 2.67, 2.23]}, "r²SCAN+rVV10_interfaces": {"bottom": {"outermost_cations_to_the_electrode's_first_plane_A": 2.92, "that_plane's_buckling_A": 0.2, "outermost_non-metals'_heights_beyond_those_cations_A": {"O": [1.46, 1.51, 1.54, 1.57, 1.6, 1.65]}, "contacts_from_the_film_to_the_electrode": [{"pair": "O–Ta", "per_nm2": 22.5, "shortest_and_mean_A": [2.12, 2.2]}, {"pair": "Zr–Ta", "per_nm2": 28.8, "shortest_and_mean_A": [2.94, 3.58]}], "Bader_charge_of_the_electrode's_nearer_half_e_per_nm2": 4.76, "outermost_non-metals'_mean_Bader_charges_e": {"O": -1.35}, "search": "PET-MAD relaxed 192 structures, and DFT tried 4. In J/m² over the chosen one they had 0.04, 0.00, 0.06, 0.04 in r²SCAN+rVV10, roughly, and -0.02, 0.00, 0.01, 0.01 on PET-MAD."}, "top": {"outermost_cations_to_the_electrode's_first_plane_A": 2.66, "that_plane's_buckling_A": 0.67, "outermost_non-metals'_heights_beyond_those_cations_A": {"O": [0.23, 0.3, 0.38, 0.45, 0.55, 1.24]}, "contacts_from_the_film_to_the_electrode": [{"pair": "O–Ta", "per_nm2": 10.0, "shortest_and_mean_A": [2.04, 2.15]}, {"pair": "Zr–Ta", "per_nm2": 30.0, "shortest_and_mean_A": [2.84, 3.36]}], "Bader_charge_of_the_electrode's_nearer_half_e_per_nm2": 0.93, "outermost_non-metals'_mean_Bader_charges_e": {"O": -1.34}, "search": "PET-MAD relaxed 192 structures, and DFT tried 4. In J/m² over the chosen one they had 0.00, 0.04, 0.17, 0.08 in r²SCAN+rVV10, roughly, and 0.00, 0.05, 0.05, 0.05 on PET-MAD."}}, "r²SCAN+rVV10_structure": {"formula": "O96Zr48Ta55", "cell_A": [[5.269, 0.0, 0.0], [0.0, 15.177, 0.0], [-1.255, -3.563, 32.781]], "only_these_atoms_are_printed": "those from 0.7 Å inside the outermost cations' planes to 3.7 Å outside", "atoms_x_y_z_A": "Ta 0.50 4.30 -2.99; Ta 3.31 2.86 -2.98; Ta 5.06 9.88 -2.96; Ta 2.93 5.69 -2.95; Ta 2.63 8.55 -2.94; Ta 0.13 7.12 -2.92; Ta 2.13 11.29 -2.92; Ta 0.80 1.44 -2.90; Ta 3.71 0.02 -2.89; Ta 1.39 13.93 -2.84; Ta 4.43 12.55 -2.79; O 1.55 2.97 -1.65; O 3.65 7.15 -1.60; O 4.01 4.31 -1.57; O 1.17 5.73 -1.54; O 4.31 1.56 -1.51; O 0.92 8.53 -1.46; Zr 5.15 15.14 -0.06; Zr 2.52 12.68 -0.03; Zr 5.14 10.07 -0.02; Zr 2.41 7.57 0.02; Zr 2.61 2.48 0.04; Zr 5.15 5.02 0.06; Zr 2.46 5.25 17.36; Zr 2.88 10.01 17.60; Zr 5.23 2.55 17.63; Zr 0.17 12.56 17.68; Zr 0.12 7.77 17.71; Zr 2.69 15.09 17.74; O 5.00 10.50 17.84; O 2.23 11.91 17.92; O 1.89 1.80 18.00; O 4.59 0.67 18.06; O 4.06 6.27 18.17; O 1.44 6.33 18.86; Ta 0.07 10.35 19.92; Ta 2.48 11.93 19.98; Ta 1.83 2.09 20.04; Ta 4.62 0.68 20.12; Ta 3.66 6.32 20.17; Ta 1.31 4.80 20.36; Ta 4.19 3.47 20.44; Ta 3.01 9.17 20.44; Ta 0.84 7.63 20.45; Ta 5.00 13.08 20.53; Ta 2.11 14.59 20.59"}}, "run_times": ["r²SCAN+rVV10 relaxation of the film's bulk crystal in VASP (12 atoms): 608 s on 32 vCPUs (AMD EPYC).", "r²SCAN+rVV10, PBEsol, LDA, RPBE, TASK band edges of the film's bulk crystal in VASP (12 atoms): 92 s on 32 vCPUs (AMD EPYC).", "HSE06 band edges of the film's bulk crystal in VASP (12 atoms): 2,387 s on 32 vCPUs (AMD EPYC).", "r²SCAN+rVV10 Berry phases and PBEsol optical permittivity of the film's bulk crystal in VASP (12 atoms): 736 s on 32 vCPUs (AMD EPYC).", "r²SCAN+rVV10 relaxation of an electrode's bulk crystal in VASP (2 atoms): 173 s on 16 vCPUs (AMD EPYC).", "search for an interface's structure with the learned potential PET-MAD, 2 runs (127 atoms): 611 to 976 s each on 32 vCPUs (AMD EPYC, Intel Xeon).", "first relaxation of a capacitor with the learned potential PET-MAD, 8 runs (163 to 199 atoms): 24 to 32 s each on 8 vCPUs (AMD EPYC, Intel Xeon).", "r²SCAN+rVV10 relaxation of a capacitor in VASP, with steps from PET-MAD, 8 runs (163 to 199 atoms): 1,746 to 4,913 s each on 32 vCPUs (AMD EPYC).", "r²SCAN+rVV10 single point of a capacitor in VASP, with Bader charges by critic2 (199 atoms): 2,650 s on 32 vCPUs (AMD EPYC).", "PBEsol, LDA, RPBE single points of a capacitor in VASP (199 atoms): 2,218 s on 32 vCPUs (AMD EPYC).", "PBEsol single point of a capacitor in VASP (199 atoms): 2,386 s on 32 vCPUs (AMD EPYC).", "r²SCAN+rVV10 single point of a capacitor with spin in VASP (199 atoms): 7,054 s on 32 vCPUs (AMD EPYC).", "TASK single point of a capacitor in VASP (199 atoms): 1,216 s on 32 vCPUs (Intel Xeon).", "r²SCAN+rVV10 band edges and Berry phase of a crystal that repeats the film's middle in VASP (12 atoms): 89 s on 32 vCPUs (AMD EPYC)."]}